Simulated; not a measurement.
{"formula": "LaNi5Zn7", "space_group": "Imm2", "property": "orbital make-up of the electronic states", "method": {"name": "r²SCAN, with Löwdin's projections of the states", "program": "our DFT code", "known_error": "In our tests on 61 crystals, our DFT code and VASP agreed within 0.05 eV on a centre and 1 point on a share nine times in ten, but another choice of orbitals often changes a share by 10 to 60% of itself, and typically moves a centre by 0.1 eV, or by 0.3 for an early metal's d and 0.7 for a metal's p."}, "notes": ["Our DFT code projects the states on free atoms' orbitals, made orthogonal by Löwdin's method, and our own script averages over energy, so counts and shares are approximate.", "A shell's centre is the mean energy of the middle 80% of its filled states, over all its element's atoms, and its marks are the means around their 10% and 90% points. Its count includes its share of the bonds, so a formally empty shell has one too.", "In our tests against measurement (in arXiv:1505.05245 and arXiv:2007.11150), r²SCAN put the d states of Zn and Cd 1.6 to 3.2 eV too high.", "Energies are from the Fermi level, and states are counted down to −12 eV, or −17 for La 5d and Zn 3d. A shell may have gaps between its marks, so its centre is a mean and needn't be a level. Weight in a distant band can pull a mark far out, and the centre too.", "Densities of states are of both spins, and are converged to about 5%, except beside narrow peaks and in dips. Those at the Fermi level are averaged over about 0.1 eV, so beside a steep edge they take in its tail.", "The d shell of La is wide enough to take in part of the neighbours' states, so its weight in the filled states and at the Fermi level can be too high.", "The f shell of La is empty in the free atom, so its count is mixed in from other states, and its weight in the filled states and at the Fermi level depends much on the projection."], "caution": "Some of these results are doubtful; see the notes after them.", "structure": {"cell": {"a": 4.965, "b": 8.571, "c": 8.485}, "sites": [["La", "2a", 0, 0, 0], ["Ni", "2b", 0, 0.5, 0.2851], ["Ni", "8e", 0.2486, 0.2508, 0.765], ["Zn", "2a", 0, 0, 0.3548], ["Zn", "2a", 0, 0, 0.6599], ["Zn", "2b", 0, 0.5, 0.7474], ["Zn", "4d", 0, 0.2772, 0.5116], ["Zn", "4d", 0, 0.3514, 0.0265]], "relaxed_in": "r²SCAN", "starting_structure": "a calculated one from the Alexandria database"}, "values": {"filled_shells": {"La 5d": {"electrons_per_atom": 3.0, "centre_eV": -2.88, "lower_mark_eV": -6.7, "upper_mark_eV": -0.5}, "La 4f": {"electrons_per_atom": 0.2, "centre_eV": -1.97, "lower_mark_eV": -5.3, "upper_mark_eV": -0.4}, "Ni 3d": {"electrons_per_atom": 9.0, "centre_eV": -1.83, "lower_mark_eV": -3.2, "upper_mark_eV": -0.8}, "Zn 3d": {"electrons_per_atom": 10.0, "centre_eV": -7.54, "lower_mark_eV": -8.0, "upper_mark_eV": -7.1}}, "states_at_the_fermi_level_per_eV_per_atom": 0.4, "mean_states_per_eV_per_atom_in_ranges_from_the_fermi_level": {"−1.5 to 0 eV": 1.02, "−0.3 to 0 eV": 0.42, "0 to 0.3 eV": 0.53, "0 to 1.5 eV": 0.46}, "shares_at_the_fermi_level_percent": {"Ni 3d": 40, "La 5d": 15, "Zn 3d": 1, "La 4f": 1, "the rest": 43}, "states_at_the_fermi_level_per_eV_per_atom_of_its_element": {"La 5d": 0.78, "La 4f": 0.064, "Ni 3d": 0.41, "Zn 3d": 0.01}}, "ground_state": {"method": "r²SCAN", "program": "our DFT code", "energy_above_hull_meV_per_atom": 43, "magnetic_order": "none"}, "notes_on_the_results": {"notes": ["Within 1.5 eV of the Fermi level the density of states, per eV and atom and averaged over about 0.1 eV, is highest (1.86) at −0.95 eV. It stays above half of that from −2.98 to −0.68 eV, which reaches beyond those 1.5 eV. Within 1.5 eV of the Fermi level it is lowest (0.27) at +1.30 eV.", "The rest of the states lies in shells that aren't named, such as most elements' outer s, or in no orbital, as between the atoms. At the Fermi level it is so large that the named shells are a poor description. Most metals' empty p shells aren't projected on, so their neighbours' counts and shares take in part of that weight."]}, "run_times": {"this_property": ["Our DFT code, r²SCAN single point with density of states (13 atoms, 8×8×8 k-mesh, 15×15×15 k-mesh for the density of states): 2.1 min on 16 vCPUs (AMD EPYC)."]}}